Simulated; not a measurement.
{"formula": "Li2PbNpCl8", "space_group": "P-1", "property": "magnetic ground state among collinear orders", "method": {"name": "r²SCAN+U (U = 1 eV on Np)", "program": "dft", "known_error": "Our tests don't give its error for the magnetic order of a compound of Np or Pu, and it can choose the wrong order, or give one to a crystal that really has none."}, "notes": ["The moments are spins alone, and a site's is that within a sphere whose radius is about 0.4 of its atom's shortest bond.", "The values with spin–orbit coupling rest on a further run, with no atom moved and the spins started along c. All the others leave it out. A small change in an actinide's spin doesn't show that the coupling matters little.", "The moments on neptunium are the spins alone, without the orbital moment, which opposes the spin and is usually as large or larger. The real moments on neptunium, and their order, may be quite different, or they may vanish."], "caution": "Some of these results are doubtful; see the notes after them.", "values": {"magnetic_order": "ferromagnetic", "kind_of_order_is_decided_in_this_method": false, "net_moment_μB_per_formula_unit": 3.0, "magnetisation_T": 0.1, "site_moments_μB": {"Np": 2.87}, "with_spin_orbit": {"sizes_of_spin_moments_μB": {"Np": 2.72}, "net_spin_moment_μB_per_formula_unit": 2.87}, "without_it_on_the_same_k_points": {"sizes_of_spin_moments_μB": {"Np": 2.87}, "net_spin_moment_μB_per_formula_unit": 3.0}}, "structure": {"cell": {"a": 6.456, "b": 6.687, "c": 8.524, "alpha": 71.95, "beta": 90.04, "gamma": 79.47}, "sites": [["Li", "2i", 0.4601, 0.3612, 0.1752], ["Pb", "1a", 0, 0, 0], ["Np", "1b", 0, 0, 0.5], ["Cl", "2i", 0.1175, 0.2274, 0.6711], ["Cl", "2i", 0.1146, 0.2467, 0.2132], ["Cl", "2i", 0.369, 0.7544, 0.556], ["Cl", "2i", 0.4056, 0.7331, 0.0524]], "relaxed_in": "r²SCAN+U (U = 1 eV on Np)", "starting_structure": "a calculated one from the Alexandria database"}, "ground_state": {"method": "r²SCAN+U", "program": "dft", "energy_above_hull_meV_per_atom": 28}, "notes_on_the_results": {"notes": ["The lowest orders that were compared lie within 1 meV per magnetic atom of each other, so in this method the crystal would order only below about 10 K, if at all, unless other pairs of spins couple more strongly.", "The magnetic order is undecided, since the lowest states are too close to rank with confidence. One of them has opposed spins and no net moment, and the values are for another.", "This is the lowest state found from nine collinear starts. With the full k-points, and relaxed only where that promised a gain, the best other state, in which the share of Np–Np pairs that are opposed is all at 6.46 Å, all at 6.69 Å and none at 8.52 Å, lies within 0.1 meV per Np of it.", "The electrons with a U may settle in several states, and this is the lowest that a search found in this cell."]}}